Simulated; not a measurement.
{"formula": "Rb4BaSi3O9", "space_group": "Ama2", "property": "spin–orbit splittings at the band edges", "method": {"name": "r²SCAN with spin–orbit coupling", "program": "dft", "known_error": "In our tests on 11 semiconductors with no atom heavier than tellurium, r²SCAN's split-off energies were typically 5% under the measured ones (in Carrier and Wei, arXiv:cond-mat/0403409), while its gaps are usually too narrow, and its spin splittings have had only one test against measurement (Sakano et al., arXiv:1205.3005)."}, "notes": ["The bands, and so the gap, were made self-consistent with spin–orbit coupling, with no atom moved.", "Coordinates of k are in the reciprocal axes of the conventional cell.", "The remaining notes are on the crystal's structure and ground state.", "The gap in r²SCAN is typically 20 to 30% too narrow, by our tests."], "structure": {"cell": {"a": 11.393, "b": 8.211, "c": 12.371}, "sites": [["Rb", "4a", 0, 0, 0], ["Rb", "4a", 0, 0, 0.459], ["Rb", "4b", 0.25, 0.0535, 0.6622], ["Rb", "4b", 0.25, 0.2293, 0.9504], ["Ba", "4b", 0.25, 0.4986, 0.7125], ["Si", "4b", 0.25, 0.272, 0.4111], ["Si", "8c", 0.0325, 0.307, 0.2381], ["O", "4a", 0, 0, 0.709], ["O", "4b", 0.25, 0.0783, 0.4295], ["O", "4b", 0.25, 0.3828, 0.5175], ["O", "8c", 0.0829, 0.2829, 0.7821], ["O", "8c", 0.0966, 0.232, 0.1339], ["O", "8c", 0.1331, 0.3215, 0.3369]], "relaxed_in": "r²SCAN", "starting_structure": "a guess, made by putting other elements into another crystal's structure, and relaxing or resizing it with learned potentials"}, "values": {"r²SCAN_gap_without_the_coupling_eV": 4.89, "r²SCAN_gap_with_the_coupling_eV": 4.89, "valence_top_at": "near k = (0, 0.42, 0)", "conduction_bottom_at": "Γ", "valence_spin_splitting_meV": 2, "conduction_spin_splitting_meV": 0, "conduction_spin_splitting_coefficient_α_eV_Å": "under 0.05"}, "ground_state": {"method": "r²SCAN", "program": "dft", "energy_above_hull_meV_per_atom": 0, "magnetic_order": "none"}, "notes_on_the_results": {"notes": ["Without the coupling, neither edge is a threefold level that lies clear of the other bands, so no split-off energy is given.", "Spins at the valence edge: the band's two branches lie 2.5 meV apart. The edge is a valley away from the k-points at which time reversal makes them meet, so it has no linear coefficient.", "Spins at the conduction edge: the band's two branches lie within 1 meV of each other. Near Γ they have no splitting that is linear in k, or one with a coefficient under 0.05 eV Å."]}, "run_times": {"this_property": ["r²SCAN+SOC single point with band energies (34 atoms, 18 k-points, with a search for the band edges over many further k-points): 77 s on 16 vCPUs (AMD EPYC)."]}}